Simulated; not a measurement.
{"material": "IrSn on Si(110)", "family": "metallic compounds on silicon and germanium", "design": {"semiconductor": "Si", "face": "(110)", "contact": "IrSn"}, "name": "IrSn on Si(110)", "semiconductor": "Si", "semiconductor_face": "(110)", "contact": "IrSn", "contact_structure": "relaxed from COD 1522618", "contact_space_group": "P6_3/mmc", "spin": "none, so any magnetic order is left out", "terminating_element": null, "segregated_element": null, "method": "Periodic cells of alternating semiconductor and contact, each with two interfaces and its own orientation of the contact, which takes the strain. The learned potential PET-MAD chose each cell's endings and arrangement. Our DFT code then relaxed all but the semiconductor's middle in r²SCAN (PAW, 480 eV). A barrier joins r²SCAN's Fermi level to the bulk's HSE06 band edges through the electrostatic potential in that middle, with spin–orbit coupling in the valence edge. It and the interface energy are means of the cell's two interfaces. The interface energy is against the bulk semiconductor and the strained contact, whose strain energy is the learned potential's, at the chemical potentials given, which are in the middle of any range that is left free, and against the pure element for any added atoms. That with no reservoir has each cell at the potentials that favour it least, of those that the two crystals allow. A relaxation has settled once its forces are under 0.12 eV/Å and the next step promises under 0.03 eV, or once they are under 0.35 eV/Å and two steps have gained under 0.03 eV.", "check_against_measurements": {"summary": "This method failed its comparison with measurements on such contacts. Against published barriers of 12 compound contacts on Si and Ge, half of them sputtered nitrides and most with one reading, it was 0.30 eV off (root mean square). The difference between two contacts was 0.36 eV off, which is worse than the 0.26 eV of predicting none, and had the right sign in only 7 of 18 pairs that differ by 0.2 eV or more. Three of the nitrides, including the worst miss, had an amorphous layer at the interface, which the calculation lacks, but it fails without them too. SiGe and interface energies are unchecked. So these values are this method's, and aren't known to be a real contact's.", "properties": {}}, "notes": ["every interface is clean and at 0 K; the search lets the outer 3 to 4 Å of each crystal mix, which for a reactive metal can take up most or all of the contact, as that may be only 11 Å thick", "the search is short and can miss the lowest arrangement, and the barriers have no image lowering or band bending", "the k-mesh is shifted to leave out the zone's centre, so states at a band's very edge aren't sampled; a negative barrier means that the Fermi level lies in the band, and its size is rough", "VASP supplied the band edges' small steps from the k-mesh to the true extrema, and the spin–orbit shift"], "caution": "Some of these results are doubtful; see the notes after them.", "electron_barrier_eV": 0.68, "hole_barrier_eV": 0.44, "hse06_band_gap_eV": 1.12, "interface_energy_J_per_m2": -0.45, "interface_energy_with_no_reservoir_J_per_m2": -0.06, "values_are": "means over the cells", "cells_without_a_result": 0, "barrier_standard_error_eV": 0.1, "barrier_standard_error_is": "from the 0.14 eV by which such a contact's cells usually scatter", "chemical_potentials_against_the_elements_eV": {"Si": 0.0, "Ir": -0.32, "Sn": -0.32}, "cells": [{"contact_face": "(10-10)", "contact_strains_percent": [-3.5, -3.6], "area_angstrom2": 41.8, "formula": "Ir23Si56Sn16", "electron_barrier_eV": 0.64, "hole_barrier_eV": 0.48, "interface_energy_J_per_m2": -0.53, "rough_electron_barriers_at_the_semiconductors_upper_and_lower_faces_from_the_field_in_its_middle_eV": [0.52, 0.77], "depth_of_the_deepest_atom_whose_bonding_differs_from_the_bulks_angstrom": 4.2, "k_mesh": [4, 4, 1], "largest_force_eV_per_angstrom": 0.054, "relaxation_settled": true, "thickest_mixed_layer_angstrom": 2.2, "contact_atoms": 39, "contact_atoms_over_3.6_angstrom_from_the_semiconductors": 22, "structure_from_the_learned_potential": {"lattice_angstrom": [[3.846, 5.44, 0.0], [-3.846, 5.44, 0.0], [0.295, -0.431, 42.59]], "species": ["Sn", "Sn", "Sn", "Sn", "Ir", "Ir", "Ir", "Ir", "Si", "Si", "Si", "Si", "Si", "Ir", "Si", "Si", "Si", "Si", "Si", "Si", "Si", "Si", "Si", "Si", "Si", "Si", "Si", "Si", "Si", "Si", "Si", "Si", "Si", "Si", "Si", "Si", "Si", "Si", "Si", "Si", "Si", "Si", "Si", "Si", "Si", "Si", "Si", "Si", "Si", "Si", "Si", "Si", "Si", "Si", "Si", "Si", "Si", "Si", "Si", "Ir", "Si", "Ir", "Si", "Si", "Si", "Ir", "Si", "Si", "Ir", "Ir", "Ir", "Sn", "Sn", "Sn", "Sn", "Ir", "Ir", "Ir", "Ir", "Sn", "Sn", "Sn", "Sn", "Ir", "Ir", "Ir", "Ir", "Sn", "Sn", "Sn", "Sn", "Ir", "Ir", "Ir", "Ir"], "cartesian_positions_angstrom": [[0.235, 3.07, -17.922], [0.23, 8.446, -17.699], [2.228, 5.75, -16.828], [-1.734, 5.74, -16.715], [0.354, 4.276, -15.505], [0.364, 7.054, -15.212], [0.145, 9.794, -15.198], [0.065, 1.608, -15.023], [-1.687, 3.264, -14.975], [-1.684, 8.22, -14.738], [-0.3, 5.454, -13.549], [2.079, 6.674, -13.418], [-2.744, 5.787, -13.24], [1.886, 4.29, -12.989], [-2.228, 7.702, -11.779], [0.042, 9.74, -11.702], [1.858, 8.18, -11.577], [-0.014, 4.039, -11.466], [-1.891, 6.8, -9.63], [1.933, 6.821, -9.635], [0.013, 10.895, -9.631], [0.026, 5.435, -9.581], [-1.91, 8.174, -7.712], [-1.927, 2.725, -7.698], [0.005, 9.537, -7.706], [0.003, 4.074, -7.673], [-1.918, 6.804, -5.782], [1.925, 6.803, -5.772], [-3.844, 5.444, -5.772], [0.003, 5.443, -5.761], [0.0, 9.519, -3.846], [0.0, 4.08, -3.846], [1.923, 2.72, -3.846], [-1.923, 2.72, -3.846], [-1.923, 6.8, -1.923], [1.923, 6.8, -1.923], [-3.846, 5.44, -1.923], [0.0, 5.44, -1.923], [0.0, 9.519, 0.0], [0.0, 4.08, 0.0], [-1.923, 8.159, 0.0], [-1.923, 2.72, 0.0], [-1.923, 6.8, 1.923], [1.923, 6.8, 1.923], [-3.846, 5.44, 1.923], [0.0, 5.44, 1.923], [0.0, 9.519, 3.846], [0.0, 4.08, 3.846], [-1.923, 8.159, 3.846], [-1.923, 2.72, 3.846], [-1.884, 6.733, 5.657], [1.897, 6.794, 5.804], [-3.854, 5.466, 5.808], [0.01, 5.374, 5.815], [2.042, 2.83, 7.376], [0.003, 3.922, 7.72], [1.758, 8.069, 7.805], [0.057, 9.746, 7.876], [-1.58, 6.694, 9.041], [1.71, 4.072, 9.524], [0.754, 6.265, 9.401], [-3.194, 5.321, 10.023], [-2.235, 3.137, 10.432], [0.059, 2.498, 10.451], [-1.316, 8.222, 11.354], [0.614, 6.852, 11.776], [-1.372, 5.321, 11.775], [2.583, 5.486, 11.583], [0.65, 4.151, 12.343], [-3.098, 6.795, 12.489], [-3.405, 4.053, 12.582], [-1.385, 2.606, 13.815], [-1.3, 8.084, 14.111], [0.539, 5.194, 14.879], [-3.316, 5.375, 14.981], [-1.429, 3.926, 16.244], [-1.374, 9.42, 16.372], [-1.481, 1.243, 16.148], [-1.287, 6.625, 16.258], [0.533, 2.545, 17.475], [0.532, 8.032, 17.603], [-1.377, 5.268, 18.593], [2.455, 5.399, 18.6], [-3.342, 3.971, 19.884], [0.572, 3.938, 19.85], [0.513, 6.662, 19.911], [-3.28, 6.696, 19.847], [-1.396, 2.615, 21.131], [-1.372, 8.021, 21.198], [-3.323, 5.4, 22.182], [0.535, 5.239, 22.221], [-1.297, 9.394, 23.468], [-1.495, 3.966, 23.47], [-1.359, 6.658, 23.545], [-1.431, 1.257, 23.487]]}, "structure_relaxed_in_r2scan": {"lattice_angstrom": [[3.846, 5.44, 0.0], [-3.846, 5.44, 0.0], [0.273, -0.337, 42.548]], "species": ["Sn", "Sn", "Sn", "Sn", "Ir", "Ir", "Ir", "Ir", "Si", "Si", "Si", "Si", "Si", "Ir", "Si", "Si", "Si", "Si", "Si", "Si", "Si", "Si", "Si", "Si", "Si", "Si", "Si", "Si", "Si", "Si", "Si", "Si", "Si", "Si", "Si", "Si", "Si", "Si", "Si", "Si", "Si", "Si", "Si", "Si", "Si", "Si", "Si", "Si", "Si", "Si", "Si", "Si", "Si", "Si", "Si", "Si", "Si", "Si", "Si", "Ir", "Si", "Ir", "Si", "Si", "Si", "Ir", "Si", "Si", "Ir", "Ir", "Ir", "Sn", "Sn", "Sn", "Sn", "Ir", "Ir", "Ir", "Ir", "Sn", "Sn", "Sn", "Sn", "Ir", "Ir", "Ir", "Ir", "Sn", "Sn", "Sn", "Sn", "Ir", "Ir", "Ir", "Ir"], "cartesian_positions_angstrom": [[0.27, 3.049, -17.929], [0.264, 8.299, -17.762], [2.26, 5.658, -16.818], [-1.723, 5.673, -16.724], [0.37, 4.238, -15.488], [0.369, 7.037, -15.247], [0.162, 9.806, -15.063], [0.027, 1.583, -14.979], [-1.691, 3.262, -14.945], [-1.672, 8.186, -14.729], [-0.271, 5.442, -13.543], [2.051, 6.664, -13.377], [-2.681, 5.794, -13.217], [1.864, 4.283, -12.992], [-2.258, 7.733, -11.733], [0.04, 9.757, -11.713], [1.836, 8.191, -11.57], [-0.032, 4.019, -11.426], [-1.901, 6.794, -9.609], [1.932, 6.83, -9.631], [0.003, 10.892, -9.63], [0.027, 5.441, -9.574], [-1.918, 8.18, -7.702], [-1.928, 2.728, -7.697], [-0.0, 9.537, -7.704], [0.0, 4.086, -7.665], [-1.92, 6.809, -5.78], [1.926, 6.808, -5.774], [-3.844, 5.443, -5.774], [0.002, 5.446, -5.755], [0.0, 9.519, -3.846], [0.0, 4.08, -3.846], [1.923, 2.72, -3.846], [-1.923, 2.72, -3.846], [-1.923, 6.8, -1.923], [1.923, 6.8, -1.923], [-3.846, 5.44, -1.923], [0.0, 5.44, -1.923], [0.0, 9.519, 0.0], [0.0, 4.08, 0.0], [-1.923, 8.159, 0.0], [-1.923, 2.72, 0.0], [-1.923, 6.8, 1.923], [1.923, 6.8, 1.923], [-3.846, 5.44, 1.923], [0.0, 5.44, 1.923], [0.0, 9.519, 3.846], [0.0, 4.08, 3.846], [-1.923, 8.159, 3.846], [-1.923, 2.72, 3.846], [-1.896, 6.727, 5.643], [1.902, 6.792, 5.794], [-3.859, 5.453, 5.816], [0.011, 5.376, 5.81], [2.027, 2.862, 7.327], [-0.006, 3.938, 7.71], [1.752, 8.097, 7.789], [0.055, 9.738, 7.874], [-1.581, 6.742, 9.008], [1.726, 4.08, 9.528], [0.721, 6.29, 9.376], [-3.15, 5.326, 10.035], [-2.199, 3.113, 10.41], [0.074, 2.467, 10.429], [-1.322, 8.171, 11.35], [0.631, 6.85, 11.795], [-1.349, 5.306, 11.772], [2.573, 5.486, 11.479], [0.682, 4.147, 12.32], [-3.094, 6.786, 12.487], [-3.437, 4.056, 12.553], [-1.399, 2.6, 13.823], [-1.324, 8.081, 14.111], [0.55, 5.221, 14.868], [-3.313, 5.348, 14.976], [-1.395, 3.946, 16.218], [-1.397, 9.42, 16.35], [-1.441, 1.235, 16.149], [-1.29, 6.618, 16.241], [0.54, 2.539, 17.46], [0.545, 8.04, 17.533], [-1.379, 5.265, 18.6], [2.454, 5.395, 18.597], [-3.349, 3.955, 19.831], [0.575, 3.96, 19.851], [0.514, 6.674, 19.874], [-3.286, 6.712, 19.818], [-1.396, 2.624, 21.101], [-1.379, 8.032, 21.155], [-3.302, 5.372, 22.107], [0.544, 5.283, 22.232], [-1.265, 9.414, 23.444], [-1.494, 3.974, 23.452], [-1.419, 6.67, 23.485], [-1.341, 1.254, 23.458]]}}, {"contact_face": "(10-10)", "contact_strains_percent": [-3.5, -3.6], "area_angstrom2": 62.8, "formula": "Ir33Si91Sn24", "electron_barrier_eV": 0.72, "hole_barrier_eV": 0.39, "interface_energy_J_per_m2": -0.37, "rough_electron_barriers_at_the_semiconductors_upper_and_lower_faces_from_the_field_in_its_middle_eV": [0.66, 0.79], "k_mesh": [4, 4, 1], "largest_force_eV_per_angstrom": 0.042, "relaxation_settled": true, "thickest_mixed_layer_angstrom": 2.0, "contact_atoms": 57, "contact_atoms_over_3.6_angstrom_from_the_semiconductors": 31, "structure_from_the_learned_potential": {"lattice_angstrom": [[3.846, 5.44, 0.0], [-7.693, 5.44, 0.0], [-4.339, 1.615, 45.353]], "species": ["Sn", "Sn", "Sn", "Sn", "Sn", "Sn", "Ir", "Ir", "Ir", "Ir", "Ir", "Si", "Si", "Si", "Si", "Si", "Si", "Si", "Ir", "Ir", "Si", "Si", "Si", "Si", "Si", "Si", "Si", "Si", "Si", "Si", "Si", "Si", "Si", "Si", "Si", "Si", "Si", "Si", "Si", "Si", "Si", "Si", "Si", "Si", "Si", "Si", "Si", "Si", "Si", "Si", "Si", "Si", "Si", "Si", "Si", "Si", "Si", "Si", "Si", "Si", "Si", "Si", "Si", "Si", "Si", "Si", "Si", "Si", "Si", "Si", "Si", "Si", "Si", "Si", "Si", "Si", "Si", "Si", "Si", "Si", "Si", "Si", "Si", "Si", "Si", "Si", "Si", "Si", "Si", "Si", "Si", "Si", "Si", "Si", "Si", "Si", "Si", "Si", "Ir", "Ir", "Si", "Si", "Si", "Ir", "Si", "Si", "Si", "Ir", "Ir", "Ir", "Ir", "Ir", "Sn", "Sn", "Sn", "Sn", "Sn", "Sn", "Ir", "Ir", "Ir", "Ir", "Ir", "Ir", "Sn", "Sn", "Sn", "Sn", "Sn", "Sn", "Ir", "Ir", "Ir", "Ir", "Ir", "Ir", "Sn", "Sn", "Sn", "Sn", "Sn", "Sn", "Ir", "Ir", "Ir", "Ir", "Ir", "Ir"], "cartesian_positions_angstrom": [[-5.288, 6.371, -17.908], [-0.313, 8.152, -17.72], [1.171, 4.613, -17.691], [-0.698, 1.895, -16.861], [-3.443, 9.12, -16.762], [-1.973, 5.365, -16.718], [-3.948, 6.73, -15.576], [-6.544, 5.878, -15.511], [-1.442, 7.85, -15.29], [2.28, 5.305, -15.185], [-0.187, 3.955, -15.154], [1.956, 2.847, -14.705], [-4.625, 4.588, -14.668], [0.22, 6.338, -14.619], [-1.392, 2.108, -14.114], [-2.75, 6.752, -13.445], [-1.621, 4.589, -13.289], [0.099, 0.313, -13.287], [-3.471, 2.917, -13.138], [-5.266, 6.51, -13.163], [-4.369, 4.771, -11.857], [-1.848, 8.118, -11.71], [-1.752, 2.363, -11.631], [-5.718, 8.173, -11.561], [-3.783, 9.57, -11.54], [-0.079, 3.995, -11.507], [-1.907, 6.843, -9.691], [-3.871, 5.515, -9.659], [-0.055, 5.388, -9.617], [1.926, 6.655, -9.598], [-7.605, 5.44, -9.582], [-5.762, 6.915, -9.555], [-3.833, 4.087, -7.76], [-1.93, 2.692, -7.736], [-1.909, 8.159, -7.724], [-0.022, 4.073, -7.67], [-3.817, 9.528, -7.668], [1.929, 2.769, -7.625], [-1.919, 6.807, -5.782], [-5.758, 6.799, -5.754], [-1.928, 1.359, -5.78], [-3.837, 5.43, -5.796], [0.009, 0.011, -5.757], [-0.011, 5.443, -5.76], [-3.846, 4.08, -3.846], [-3.846, 9.519, -3.846], [0.0, 4.08, -3.846], [-1.923, 8.159, -3.846], [1.923, 2.72, -3.846], [-1.923, 2.72, -3.846], [-1.923, 6.8, -1.923], [-5.77, 6.8, -1.923], [-1.923, 1.36, -1.923], [-3.846, 5.44, -1.923], [0.0, 0.0, -1.923], [0.0, 5.44, -1.923], [-3.846, 4.08, 0.0], [-3.846, 9.519, 0.0], [0.0, 4.08, 0.0], [-1.923, 8.159, 0.0], [1.923, 2.72, 0.0], [-1.923, 2.72, 0.0], [-1.923, 6.8, 1.923], [-5.77, 6.8, 1.923], [-1.923, 1.36, 1.923], [-3.846, 5.44, 1.923], [0.0, 0.0, 1.923], [0.0, 5.44, 1.923], [-3.846, 4.08, 3.846], [-3.846, 9.519, 3.846], [0.0, 4.08, 3.846], [-1.923, 8.159, 3.846], [1.923, 2.72, 3.846], [-1.923, 2.72, 3.846], [-1.934, 6.799, 5.802], [-5.771, 6.798, 5.75], [-1.92, 1.356, 5.768], [-3.855, 5.428, 5.77], [0.008, -0.001, 5.758], [-0.01, 5.445, 5.786], [1.911, 2.761, 7.626], [-3.839, 9.499, 7.661], [-3.861, 4.045, 7.679], [-1.915, 2.714, 7.692], [-0.008, 4.107, 7.734], [-1.935, 8.113, 7.785], [-5.779, 6.87, 9.525], [-7.659, 5.454, 9.534], [-3.918, 5.424, 9.57], [-1.908, 1.369, 9.631], [0.024, 5.435, 9.711], [-1.948, 6.731, 9.757], [-1.953, 2.878, 11.431], [-4.048, 4.026, 11.466], [-3.265, 9.898, 11.583], [1.693, 2.502, 11.62], [-0.01, 4.18, 11.73], [-1.938, 7.788, 11.934], [-6.009, 6.025, 12.962], [-4.153, 8.297, 13.024], [-3.676, 5.686, 13.061], [-1.755, 1.847, 13.5], [3.122, 5.17, 13.55], [-1.888, 6.772, 14.074], [-0.16, 5.096, 14.114], [-1.132, 8.88, 14.841], [-6.421, 7.197, 14.891], [1.804, 4.06, 15.247], [0.534, 7.281, 15.263], [-0.7, 3.008, 15.274], [-4.432, 5.773, 15.304], [-3.108, 10.124, 15.353], [-2.628, 4.321, 16.639], [-3.833, 7.962, 16.682], [2.549, 6.173, 16.761], [0.676, 3.513, 17.717], [-0.611, 7.08, 17.731], [-5.77, 5.286, 17.765], [-5.13, 7.56, 19.031], [1.28, 5.731, 19.106], [-3.852, 3.917, 19.058], [-2.552, 8.418, 18.994], [-0.009, 1.245, 19.018], [-1.301, 4.807, 18.942], [-3.193, 6.184, 20.304], [-4.472, 9.816, 20.308], [-1.932, 2.573, 20.344], [-1.288, 8.912, 21.362], [-6.408, 7.101, 21.351], [-0.053, 5.256, 21.359], [1.903, 3.921, 22.653], [0.628, 7.522, 22.656], [-4.491, 5.751, 22.62], [-3.224, 10.272, 22.622], [-0.634, 2.981, 22.667], [-1.938, 6.662, 22.647], [-3.858, 8.019, 23.944], [2.564, 6.172, 23.96], [-2.548, 4.379, 23.877], [-5.789, 5.272, 24.918], [0.623, 3.394, 25.023], [-0.7, 7.169, 24.996], [1.228, 5.723, 26.202], [-3.843, 4.008, 26.179], [-5.116, 7.473, 26.264], [0.02, 1.072, 26.342], [-1.311, 4.872, 26.247], [-2.638, 8.539, 26.34]]}, "structure_relaxed_in_r2scan": {"lattice_angstrom": [[3.846, 5.44, 0.0], [-7.693, 5.44, 0.0], [-4.382, 1.617, 45.343]], "species": ["Sn", "Sn", "Sn", "Sn", "Sn", "Sn", "Ir", "Ir", "Ir", "Ir", "Ir", "Si", "Si", "Si", "Si", "Si", "Si", "Si", "Ir", "Ir", "Si", "Si", "Si", "Si", "Si", "Si", "Si", "Si", "Si", "Si", "Si", "Si", "Si", "Si", "Si", "Si", "Si", "Si", "Si", "Si", "Si", "Si", "Si", "Si", "Si", "Si", "Si", "Si", "Si", "Si", "Si", "Si", "Si", "Si", "Si", "Si", "Si", "Si", "Si", "Si", "Si", "Si", "Si", "Si", "Si", "Si", "Si", "Si", "Si", "Si", "Si", "Si", "Si", "Si", "Si", "Si", "Si", "Si", "Si", "Si", "Si", "Si", "Si", "Si", "Si", "Si", "Si", "Si", "Si", "Si", "Si", "Si", "Si", "Si", "Si", "Si", "Si", "Si", "Ir", "Ir", "Si", "Si", "Si", "Ir", "Si", "Si", "Si", "Ir", "Ir", "Ir", "Ir", "Ir", "Sn", "Sn", "Sn", "Sn", "Sn", "Sn", "Ir", "Ir", "Ir", "Ir", "Ir", "Ir", "Sn", "Sn", "Sn", "Sn", "Sn", "Sn", "Ir", "Ir", "Ir", "Ir", "Ir", "Ir", "Sn", "Sn", "Sn", "Sn", "Sn", "Sn", "Ir", "Ir", "Ir", "Ir", "Ir", "Ir"], "cartesian_positions_angstrom": [[-5.229, 6.367, -17.875], [-0.255, 8.166, -17.694], [1.188, 4.601, -17.691], [-0.684, 1.871, -16.817], [-3.409, 9.114, -16.749], [-1.961, 5.344, -16.712], [-3.902, 6.742, -15.526], [-6.493, 5.864, -15.524], [-1.399, 7.85, -15.295], [2.303, 5.275, -15.149], [-0.177, 3.963, -15.107], [1.958, 2.862, -14.688], [-4.584, 4.567, -14.646], [0.252, 6.34, -14.59], [-1.38, 2.074, -14.058], [-2.725, 6.736, -13.409], [-1.63, 4.591, -13.265], [0.14, 0.276, -13.305], [-3.453, 2.91, -13.129], [-5.252, 6.496, -13.196], [-4.401, 4.742, -11.854], [-1.878, 8.136, -11.689], [-1.763, 2.384, -11.581], [-5.708, 8.131, -11.573], [-3.817, 9.576, -11.532], [-0.046, 3.978, -11.513], [-1.932, 6.837, -9.69], [-3.896, 5.498, -9.666], [-0.078, 5.381, -9.625], [1.89, 6.66, -9.573], [-7.634, 5.451, -9.58], [-5.786, 6.915, -9.551], [-3.854, 4.093, -7.755], [-1.952, 2.7, -7.718], [-1.922, 8.158, -7.724], [-0.041, 4.071, -7.674], [-3.833, 9.528, -7.669], [1.912, 2.769, -7.632], [-1.929, 6.808, -5.783], [-5.764, 6.805, -5.755], [-1.939, 1.357, -5.776], [-3.847, 5.43, -5.795], [0.002, 0.013, -5.759], [-0.022, 5.44, -5.764], [-3.846, 4.08, -3.846], [-3.846, 9.519, -3.846], [0.0, 4.08, -3.846], [-1.923, 8.159, -3.846], [1.923, 2.72, -3.846], [-1.923, 2.72, -3.846], [-1.923, 6.8, -1.923], [-5.77, 6.8, -1.923], [-1.923, 1.36, -1.923], [-3.846, 5.44, -1.923], [0.0, 0.0, -1.923], [0.0, 5.44, -1.923], [-3.846, 4.08, 0.0], [-3.846, 9.519, 0.0], [0.0, 4.08, 0.0], [-1.923, 8.159, 0.0], [1.923, 2.72, 0.0], [-1.923, 2.72, 0.0], [-1.923, 6.8, 1.923], [-5.77, 6.8, 1.923], [-1.923, 1.36, 1.923], [-3.846, 5.44, 1.923], [0.0, 0.0, 1.923], [0.0, 5.44, 1.923], [-3.846, 4.08, 3.846], [-3.846, 9.519, 3.846], [0.0, 4.08, 3.846], [-1.923, 8.159, 3.846], [1.923, 2.72, 3.846], [-1.923, 2.72, 3.846], [-1.926, 6.803, 5.798], [-5.764, 6.801, 5.741], [-1.919, 1.361, 5.772], [-3.848, 5.431, 5.764], [0.011, 0.008, 5.749], [-0.006, 5.445, 5.787], [1.925, 2.773, 7.602], [-3.825, 9.508, 7.642], [-3.851, 4.053, 7.673], [-1.908, 2.717, 7.7], [-0.002, 4.112, 7.735], [-1.925, 8.121, 7.771], [-5.751, 6.894, 9.494], [-7.638, 5.492, 9.488], [-3.903, 5.421, 9.562], [-1.909, 1.368, 9.639], [0.022, 5.431, 9.721], [-1.945, 6.745, 9.742], [-1.944, 2.849, 11.465], [-4.035, 4.011, 11.452], [-3.267, 10.036, 11.577], [1.715, 2.504, 11.578], [-0.0, 4.185, 11.748], [-1.96, 7.794, 11.901], [-5.982, 6.099, 12.979], [-4.105, 8.374, 12.94], [-3.688, 5.667, 13.047], [-1.761, 1.843, 13.557], [3.09, 5.158, 13.608], [-1.906, 6.769, 14.04], [-0.206, 5.059, 14.105], [-1.167, 8.868, 14.9], [-6.498, 7.136, 14.962], [1.823, 3.977, 15.258], [0.484, 7.266, 15.269], [-0.72, 3.015, 15.316], [-4.384, 5.745, 15.288], [-3.091, 10.178, 15.406], [-2.624, 4.306, 16.668], [-3.844, 7.966, 16.697], [2.523, 6.137, 16.768], [0.652, 3.491, 17.751], [-0.578, 7.077, 17.796], [-5.77, 5.285, 17.82], [-5.13, 7.56, 19.052], [1.294, 5.698, 19.125], [-3.846, 3.927, 19.068], [-2.548, 8.416, 19.006], [-0.018, 1.227, 19.03], [-1.304, 4.81, 18.984], [-3.191, 6.19, 20.328], [-4.452, 9.805, 20.34], [-1.939, 2.558, 20.365], [-1.279, 8.902, 21.382], [-6.418, 7.088, 21.363], [-0.06, 5.243, 21.382], [1.905, 3.901, 22.659], [0.626, 7.507, 22.682], [-4.495, 5.749, 22.647], [-3.209, 10.258, 22.655], [-0.634, 2.977, 22.687], [-1.934, 6.656, 22.666], [-3.861, 8.012, 23.956], [2.558, 6.152, 23.948], [-2.565, 4.37, 23.889], [-5.772, 5.277, 24.956], [0.623, 3.41, 25.037], [-0.712, 7.149, 25.023], [1.237, 5.724, 26.226], [-3.843, 3.979, 26.225], [-5.126, 7.498, 26.308], [0.004, 1.085, 26.323], [-1.322, 4.863, 26.267], [-2.647, 8.533, 26.352]]}}], "notes_on_the_results": {"notes": ["in all of its cells the two crystals have mixed, so the interface isn't abrupt: the barrier there is that of the mixed layer found, and not of the contact's own crystal and face, and the interface energy includes the heat of that reaction, as far as this thin cell and short search let it go", "the search could add or remove atoms at the chemical potentials given, as if from a reservoir, and the interface energy includes what that gained; had the two crystals been their only source, with pure elements left over, the same cells would give −0.06 J/m², or less if those elements reacted in turn"]}, "run_times": ["structure search with the learned potential PET-MAD, 2 runs (95 to 148 atoms): 341 to 774 s each on 16 vCPUs (AMD EPYC, Intel Xeon).", "r²SCAN relaxation in our DFT code, 2 runs (95 to 148 atoms): 106 to 313 s each on 16 vCPUs (AMD EPYC, Intel Xeon).", "r²SCAN single point in our DFT code (95 atoms): 220 s on 16 vCPUs (Intel Xeon).", "r²SCAN single point in our DFT code (148 atoms): 153 s on 16 vCPUs (AMD EPYC)."]}